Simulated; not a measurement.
{"property": "core-level binding energies and their shifts (XPS)", "surface": "Si(100)-(2×1), with one F on each dimer atom", "species": "Ti(NMe2)4 (tetrakis(dimethylamido)titanium), after a reaction on the surface. It is split into C6H18FN3Ti (with F from the slab, with no bond to the surface) and C2H6N (bonded to the surface's Si). Within the adsorbate 1 Ti–N bond opened. Within the slab 1 Si–F bond opened.", "structure_from": "r²SCAN+rVV10 in our DFT code relaxed it, after a search with a learned potential. That search was for the whole adsorbate and met this product on the way, so other products may lie lower, and the barrier to it wasn't calculated. In that functional it lies at -1.77 eV from the clean slab and the free adsorbate.", "series": ["Core levels of the products of the adsorption of the compounds M(NMe2)4 on Si(100)-(2×1), with one F on each dimer atom, changing the central atom M", "Core levels of the products of the adsorption of Ti(NMe2)4 on Si(100), changing how the surface is ended"], "slab": "The slab was cut from the bulk crystal, with 7 atomic layers and an H-capped back. The lowest 2 layers and their H are held. Here its cell has 56 Si, 40 H, 8 F, Ti, 8 C and 4 N in all, on 1.18 nm², which makes 0.85 of the added species per nm².", "definition": "A binding energy is the energy that takes one electron out of that atom's core shell, with the other electrons relaxed and the nuclei held, as in the main line of an X-ray photoelectron spectrum (XPS). It counts from the clean face's vacuum level, with the substrate's own lines held where they are on the clean face, as spectra are aligned in practice. A measured spectrum counts from the sample's Fermi level, and so lies several eV lower, so it's the distances between the lines here, the substrate's included, that compare with one. A shift is this line less the other, so that a positive one is a higher binding energy. Its initial-state part is the change in the depth of the shell's Kohn–Sham level without a hole, and its final-state part is the rest, which is negative where the hole is better screened. Satellites, multiplets and vibrations are left out.", "method": "Plane-wave PAW DFT in VASP 6.6.1, in r²SCAN, HSE06 and PBEsol, all on that one structure, with a cutoff of 450 eV, real-space projectors, Gaussian smearing of 0.05 eV, a shifted 2×2 mesh, and the Coulomb kernel cut off across the vacuum. The PAW files are Si_GW, H, F, Ti_sv, C and N_GW. Each energy is the difference of two self-consistent total energies, with and without the hole (ΔSCF). The hole is spherical and has no spin, and the rest of the core is frozen. The runs have no spin. The electron leaves the slab. Our own classical correction turns the thin slab, with a hole in every cell, into a thick solid with one hole. It treats the hole as a charge in a layered dielectric (after Komsa and Pasquarello, Phys. Rev. Lett. 110, 095505, 2013), whose permittivity is the slab's own answer to a field in r²SCAN. With a hole the bands' fillings are held, with few or no empty bands, so VASP's warnings of too few bands and of their order are expected. The energy is minimised until a step gains under 3 meV, or for at most 16 steps (twice, if those still gain over 30), in PBEsol from the ground state's orbitals, and then in each other functional from the last one's. That aims at the state which grows out of the ground state, though where the hole pulls an empty level down, electrons can drift into it. HSE06 took one point of that mesh, plus r²SCAN's change from there to the whole mesh. Charges are Bader's, from critic2, and count the hole's own. They're only a rough guide to a shift, since a hole makes its atom's basin swell, and the border between two atoms of one element moves easily. So a species' gain of Bader electrons overstates what the hole draws from the slab, most of all where its atom is bonded to the surface. A bond here is a distance within about 0.4 Å of the sum of two covalent radii.", "scale": "The calculation gives only differences, so each functional is made to match one measured line of each element, which no shift depends on: Ti 2p3/2 at 453.8 eV from the Fermi level in titanium (as given by the X-Ray Data Booklet), with HSE06 made to match r²SCAN on TiCl4 gas instead; N 1s at 405.52 eV in NH3 gas (as given by Jana and Herbert, 2023); C 1s at 290.84 eV in CH4 gas (as given by Wang and Chong, 2025); Si 2p3/2 at 107.1 eV in SiH4 gas (our estimate from the 107.3 eV that Ozaki et al., 2016 give for Si 2p, which we take for the doublet's centre); F 1s at 694.31 eV in HF gas (as given by Beach, 1985). ", "known_errors": "Our lab check was on bare and ended faces of Si, Ge, diamond and SiC, small organic molecules on Si and Ge, and bare III–V faces. r²SCAN missed 31 measured shifts between two lines of one element in one sample by 0.12 eV on average, or 25% of their mean size (HSE06 by 0.12 eV and PBEsol by 0.14 eV), and by 0.6 at most, and had the right sign in 24 of the 25 of 0.2 eV or more. It missed 6 distances between lines of unlike elements by 0.17 eV on average, or 0.06% (HSE06 by 0.16 eV and PBEsol by 0.24 eV), and by 0.3 at most. In a change of those from one species or surface to another it missed by 0.23 eV, or 25% of the changes' mean size. That met our own marks. It had no case like this one, with such a species on this sort of substrate, so these values' errors may be larger. A transition metal's own line in a compound is less sure: r²SCAN missed 6 measured shifts of Ti, Cr, Fe and Co between gases by 0.45 eV on average, or 18% (HSE06 by 0.30 eV). The scale of Ti is set in a metallic crystal, and carries over to other materials less well. On such scales r²SCAN's binding energies of gases were off from measurements by -0.1 to +0.1 eV for Sn, -1.2 to -0.3 eV for Ti, -1.1 to -0.3 eV for Cr, +0.3 to +0.4 eV for Fe and +0.2 to +0.9 eV for Co (at most 0.3%), and no other element was tested. A distance between such a line and another element's has that error too, and shifts between like compounds should be surer. On the molecules by which we chose the PAW files, r²SCAN's shifts differed on average from those of all-electron PySCF, whose whole core relaxes, by 0.09 eV for Ti (3%; 3 molecules; 0.10 eV in the final-state part alone), 0.04 eV for N (1%; 8 molecules; 0.02 eV in the final-state part alone), 0.05 eV for C (1%; 10 molecules; 0.03 eV in the final-state part alone), 0.18 eV for Si (7%; 6 molecules; 0.11 eV in the final-state part alone) and 0.03 eV for F (3%; 8 molecules; 0.01 eV in the final-state part alone). In tests on a few insulators and semiconductors, a line moved by 0.03 eV on average and 0.16 at most with the holes twice as far apart, at the same coverage (21 holes, in PBEsol); by 0.03 eV on average and 0.10 at most with a thicker slab (9 holes, in PBEsol); by 0.01 eV on average and 0.08 at most with a finer k-mesh (15 holes, in PBEsol); by 0.03 eV on average and 0.13 at most with a cutoff of 600 eV and exact projectors (9 holes, in r²SCAN). No shift of a surface species from a free molecule was checked against measurements, and such a one also has the error of the face's vacuum level. The lines are for this coverage, and include the field of the species in the other cells. In three PBEsol tests outside metals, a quarter of the coverage moved a line by 0.14 to 0.37 eV, or 14 to 27% of the species' change to the vacuum level. A line also depends on its structure: bonds 0.02 Å shorter moved one molecule's Hf 4f by 0.22 eV.", "substrate": {"about": "Its own lines are of a hole on one atom near the clean slab's middle, which is only 6 Å under its outermost atoms, moved by their initial-state shifts to the mean of that element's atoms there.", "binding_energy_eV": {"Si 2p3/2": {"r²SCAN": 105.54, "HSE06": 105.72, "PBEsol": 105.63}}, "standard_deviation_of_those_atoms'_levels_in_r²SCAN_eV": {"Si": 0.11}, "electronic_permittivity_in_the_slab's_middle_in_r²SCAN": 11.2, "change_of_the_vacuum_level_from_the_clean_face's_in_r²SCAN_eV": -1.49}, "lines": [{"line": "Ti 2p3/2", "atom": "Ti1", "which_is": "Ti in C6H18N3Ti, bonded to 3 N, and to F of the surface", "atoms_like_it_with_itself": 1, "bond_lengths_ang": {"N": [1.88, 1.88, 1.88], "surface F": [1.89]}, "height_over_the_clean_face's_outermost_heavy_atom_ang": 2.2, "binding_energy_eV": {"r²SCAN": 461.77, "HSE06": 461.76, "PBEsol": 461.45}, "shifts": [{"from": "free Ti(NMe2)4's Ti bonded to 4 N", "eV": {"r²SCAN": 1.2, "HSE06": 1.19, "PBEsol": 1.15}, "initial-state_part_in_r²SCAN_eV": 2.01, "final-state_part_in_r²SCAN_eV": -0.81}], "in_r²SCAN": {"bader_charge_without_and_with_the_hole_e": [2.06, 1.8], "species'_gain_of_bader_electrons_with_the_hole": 0.18, "correction_for_the_hole's_images_already_included_eV": 3.39}}, {"line": "N 1s", "atom": "N2", "which_is": "N in C2H6N, bonded to 2 C, and to Si of the surface", "atoms_like_it_with_itself": 1, "bond_lengths_ang": {"C": [1.46, 1.46], "surface Si": [1.72]}, "height_over_the_clean_face's_outermost_heavy_atom_ang": 0.0, "binding_energy_eV": {"r²SCAN": 404.21, "HSE06": 404.27, "PBEsol": 404.3}, "shifts": [{"from": "free Ti(NMe2)4's N bonded to 2 C and Ti", "eV": {"r²SCAN": 1.37, "HSE06": 1.37, "PBEsol": 1.3}, "initial-state_part_in_r²SCAN_eV": 2.67, "final-state_part_in_r²SCAN_eV": -1.3}], "in_r²SCAN": {"bader_charge_without_and_with_the_hole_e": [-1.56, -1.35], "species'_gain_of_bader_electrons_with_the_hole": 0.24, "correction_for_the_hole's_images_already_included_eV": 2.88}}, {"line": "C 1s", "atom": "C3", "which_is": "C in C2H6N, bonded to 3 H and N", "atoms_like_it_with_itself": 2, "bond_lengths_ang": {"H": [1.08, 1.1, 1.1], "N": [1.46]}, "height_over_the_clean_face's_outermost_heavy_atom_ang": 0.8, "binding_energy_eV": {"r²SCAN": 291.19, "HSE06": 291.22, "PBEsol": 291.11}, "shifts": [{"from": "free Ti(NMe2)4's C bonded to 3 H and N (the mean of 8 such atoms, at 290.83 eV in r²SCAN, which lie from 290.77 to 290.88)", "eV": {"r²SCAN": 0.36, "HSE06": 0.37, "PBEsol": 0.31}, "initial-state_part_in_r²SCAN_eV": 1.72, "final-state_part_in_r²SCAN_eV": -1.36}], "in_r²SCAN": {"bader_charge_without_and_with_the_hole_e": [0.37, -0.78], "species'_gain_of_bader_electrons_with_the_hole": 0.16, "range_of_the_like_atoms'_initial-state_shifts_from_this_one_eV": [0.0, 0.12], "correction_for_the_hole's_images_already_included_eV": 3.01}}, {"line": "N 1s", "atom": "N4", "which_is": "N in C6H18N3Ti, bonded to 2 C and Ti", "atoms_like_it_with_itself": 3, "bond_lengths_ang": {"C": [1.44, 1.45], "Ti": [1.88]}, "height_over_the_clean_face's_outermost_heavy_atom_ang": 2.8, "binding_energy_eV": {"r²SCAN": 403.71, "HSE06": 403.76, "PBEsol": 403.84}, "shifts": [{"from": "free Ti(NMe2)4's N bonded to 2 C and Ti", "eV": {"r²SCAN": 0.88, "HSE06": 0.86, "PBEsol": 0.84}, "initial-state_part_in_r²SCAN_eV": 1.81, "final-state_part_in_r²SCAN_eV": -0.93}], "in_r²SCAN": {"bader_charge_without_and_with_the_hole_e": [-1.23, -1.17], "species'_gain_of_bader_electrons_with_the_hole": 0.13, "range_of_the_like_atoms'_initial-state_shifts_from_this_one_eV": [-0.03, 0.09], "correction_for_the_hole's_images_already_included_eV": 3.37}}, {"line": "C 1s", "atom": "C5", "which_is": "C in C6H18N3Ti, bonded to 3 H and N", "atoms_like_it_with_itself": 6, "bond_lengths_ang": {"H": [1.09, 1.1, 1.1], "N": [1.44]}, "height_over_the_clean_face's_outermost_heavy_atom_ang": 3.2, "binding_energy_eV": {"r²SCAN": 291.45, "HSE06": 291.47, "PBEsol": 291.39}, "shifts": [{"from": "free Ti(NMe2)4's C bonded to 3 H and N (the mean of 8 such atoms, at 290.83 eV in r²SCAN, which lie from 290.77 to 290.88)", "eV": {"r²SCAN": 0.62, "HSE06": 0.62, "PBEsol": 0.59}, "initial-state_part_in_r²SCAN_eV": 1.52, "final-state_part_in_r²SCAN_eV": -0.9}], "in_r²SCAN": {"bader_charge_without_and_with_the_hole_e": [0.54, -0.7], "species'_gain_of_bader_electrons_with_the_hole": 0.11, "range_of_the_like_atoms'_initial-state_shifts_from_this_one_eV": [-0.05, 0.18], "correction_for_the_hole's_images_already_included_eV": 3.43}}, {"line": "Si 2p3/2", "atom": "Si6", "which_is": "surface Si bonded to 3 Si, and to N of the species", "atoms_like_it_with_itself": 1, "bond_lengths_ang": {"Si": [2.36, 2.37, 2.49], "species N": [1.72]}, "height_over_the_clean_face's_outermost_heavy_atom_ang": -1.4, "binding_energy_eV": {"r²SCAN": 106.09, "HSE06": 106.27, "PBEsol": 106.1}, "shifts": [{"from": "the substrate's own line", "eV": {"r²SCAN": 0.54, "HSE06": 0.55, "PBEsol": 0.47}, "initial-state_part_in_r²SCAN_eV": 0.23, "final-state_part_in_r²SCAN_eV": 0.31}], "in_r²SCAN": {"bader_charge_without_and_with_the_hole_e": [1.05, -0.14], "correction_for_the_hole's_images_already_included_eV": 2.69}}, {"line": "F 1s", "atom": "F7", "which_is": "surface F bonded to Ti of the species", "atoms_like_it_with_itself": 1, "bond_lengths_ang": {"species Ti": [1.89]}, "height_over_the_clean_face's_outermost_heavy_atom_ang": 0.4, "binding_energy_eV": {"r²SCAN": 690.01, "HSE06": 689.98, "PBEsol": 689.92}, "in_r²SCAN": {"bader_charge_without_and_with_the_hole_e": [-0.76, -0.02], "correction_for_the_hole's_images_already_included_eV": 3.08}}], "agreement_of_the_functionals": {"shifts_whose_sign_they_agree_on": 6, "shifts_whose_sign_they_disagree_on": 0, "their_mean_span": "0.06 eV, or 7% of the shifts' mean size"}, "clean_face's_top_atoms'_binding_energies_in_r²SCAN_eV": ["F bonded to Si, 0.0 Å deep: 691.65", "Si bonded to F and 3 Si, 1.5 Å deep: 106.64", "Si bonded to 4 Si, 2.7 Å deep: 105.44"], "structure": {"about": "In Å, with z along the outward normal. The atoms with lines are numbered, and the rest of the species and the slab's nearest atoms follow.", "cell_ang": [[10.872, 0.0, 0.0], [0.0, 10.872, 0.0], [0.0, 0.0, 26.0]], "atoms": ["Ti1 0.00 0.00 0.00", "N2 -1.15 3.58 -2.18", "C3 -2.17 2.96 -1.34", "N4 1.43 1.07 0.58", "C5 -0.13 -2.88 0.98", "Si6 -0.48 2.82 -3.57", "F7 -0.59 0.34 -1.76", "C -0.77 4.89 -1.68", "H -1.67 5.43 -1.36", "H -0.08 4.84 -0.83", "H -0.29 5.49 -2.46", "H -1.83 2.88 -0.30", "H -2.41 1.96 -1.68", "H -3.08 3.58 -1.35", "C 2.75 0.73 1.07", "C 1.32 2.46 0.19", "H 3.01 1.32 1.95", "H 2.79 -0.32 1.34", "H 3.51 0.92 0.30", "H 0.35 2.65 -0.29", "H 2.10 2.74 -0.53", "H 1.40 3.14 1.05", "C -1.62 1.25 2.26", "N -1.45 0.36 1.14", "C -2.67 -0.33 0.77", "H -0.68 1.76 2.48", "H -1.93 0.71 3.16", "H -2.39 2.01 2.05", "H -2.50 -1.00 -0.08", "H -3.04 -0.95 1.60", "H -3.46 0.37 0.48", "C 1.54 -2.24 -0.63", "N 0.49 -1.79 0.26", "H 1.98 -1.40 -1.17", "H 2.36 -2.73 -0.07", "H 1.17 -2.97 -1.36", "H -0.90 -2.49 1.66", "H -0.60 -3.59 0.29", "H 0.60 -3.43 1.58", "F -3.65 0.23 -2.20", "F 1.99 0.67 -2.22", "F -3.78 6.05 -2.18", "Si 0.53 4.49 -4.89", "Si -2.18 1.77 -4.84", "F 2.10 5.74 -2.17", "Si 1.28 1.06 -3.62", "F -1.17 -2.33 -2.18", "F 4.42 3.28 -2.21", "Si 2.38 5.38 -3.72", "Si -3.14 -0.07 -3.70", "Si -1.43 -1.77 -3.67", "F -6.22 8.51 -2.19", "Si 0.41 -0.81 -4.80", "Si -4.13 6.42 -3.71"]}, "run_times": ["the ground state of a slab in VASP, in PBEsol and then r²SCAN, with its answer to a field (117 atoms): 632 s on 16 vCPUs (Intel Xeon).", "the ground state of a slab in VASP, in PBEsol and then r²SCAN and then HSE06 (117 atoms): 760 s on 16 vCPUs (AMD EPYC).", "a core hole of a slab in VASP, in PBEsol and then r²SCAN, 7 runs (117 atoms): 382 to 482 s each on 16 vCPUs (AMD EPYC, Intel Xeon).", "a core hole of a slab in VASP, in PBEsol and then r²SCAN and then HSE06, 7 runs (117 atoms): 546 to 849 s each on 16 vCPUs (AMD EPYC, Intel Xeon)."]}